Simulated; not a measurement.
{"material": "amorphous Mg₂Nd₂O₅ on GaAs", "family": "amorphous insulators on silicon, germanium and other cubic channels", "design": {"channel": "GaAs", "host": "Mg", "guest": "Nd", "share": 0.5, "nitrogen": 0}, "what": "one periodic stack of amorphous Mg₂Nd₂O₅ and GaAs(001), with two interfaces", "formula": "Ga48Mg30Nd30As40O87", "method": "A stack is periodic, with two abrupt interfaces on GaAs(001), and has no native oxide, interlayer, hydrogen or fixed charge. Both of the channel's faces end in Ga. The insulator has just enough extra anions to take the electrons of the faces' cut bonds. The insulator was melted and quenched between the faces by the learned potential PET-MAD, with every mass set to 25 u, under restraints that keep the channel whole, its back bonds free of anions, the anions apart and the film unpolarised. Then r²SCAN relaxed it for up to about eight steps at one k-point, with the channel's inner planes held, and lined up the two sides by the potentials at their atoms. The insulator's edges are medians over 6 cells of the glass alone, which PET-MAD quenched and r²SCAN relaxed. They are from PBE0 with 1/ε∞ of exact exchange, in one snapshot of PET-MAD's zero-point and 300 K vibrations. The channel's edges are HSE06's at r²SCAN's lattice, with the valence edge raised as spin–orbit coupling raises r²SCAN's. The code is our DFT code, but for the channel's lattice and spin–orbit shift and the glass's ε∞, which are VASP's.", "check_against_measurements": {"summary": "This method failed its check, against internal photoemission from one group on 12 channels and photoemission from seven groups on silicon. Between channels, a change in the insulator's conduction edge over the channel's valence edge was 0.68 eV off (root mean square), where 0.5 was allowed and predicting no change gives 0.70. A change of insulator was 0.69 eV off for electrons, against 0.64, and 0.87 for holes, against 0.92. Without silica, both were about twice as far off as predicting no change. Against internal photoemission, the conduction edges of insulators other than silica lay 0.5 eV too low on silicon, on average, and 0.5 eV too high on germanium. Barriers for holes were 0.7 eV too high on average, and Al₂O₃'s and HfO₂'s on silicon 0.9 to 2.3 eV too high. Nine of the alloy channels weren't compared, SiGe among them. The channel's gap, which the barrier for electrons subtracts, is unchecked, as are the density, the permittivity and the bonds.", "properties": {}}, "known_limit": "Where our DFT code holds a lanthanide's 4f shell in the core, it uses pslibrary's PAW files with an added f projector. That projector was set by agreement with VASP, so a repeat in VASP isn't wholly independent.", "caveats": ["The potential feels no long-range field, and it sets where the ions near the interface end up, and so the interface's dipole. Melting eight pairs again in r²SCAN moved their mean barriers by up to 0.7 eV, and the standard errors leave that out.", "A stack has a gap if r²SCAN gives it over 0.3 eV at its one k-point. The others are averaged in, and the mean is unsound if they are the majority.", "The learned potential treated Nd as La. DFT has Nd with its 4f shell in the core, so the edges leave out any 4f levels.", "By our own rule, a cell is partly crystallised if its cations' strongest Bragg peak is over half a perfect crystal's. Glassy ones have 0.15 to 0.4 of it, and some lie between.", "The hybrid's gaps of these glasses can miss those of real films by about 2 eV either way. Silica's is 9.9 eV against a measured 8.9 (Afanas'ev and Stesmans, 2000)."], "this_stack": {"electron_barrier_ev": 1.409, "hole_barrier_ev": 2.596, "r2scan_gap_at_one_k_point_ev": 1.782}, "mean_of_all_stacks": {"electron_barrier_ev": 1.772, "hole_barrier_ev": 2.231, "percent_with_a_gap": 90.0}, "partly_crystallised": false, "strongest_bragg_peak_of_the_cations": 0.183, "mean_atom_of_the_channel_faces": {"bonds_to_insulator_anions": 2.0, "bonds_to_insulator_cations": 0.312, "bonds_along_the_face": 0.0, "share_with_under_four_bonds": 0.0}, "largest_force_left_ev_angstrom": 0.295, "quench_ps": 13.8, "structure_from_learned_potential": {"lattice_angstrom": [[11.336, 0.0, 0.0], [0.0, 11.336, 0.0], [0.0, 0.0, 33.867]], "sites_fractional": [["Ga", 0.0014, 0.0087, 0.4111], ["Ga", 0.2249, 0.2137, 0.4226], ["Ga", 0.9831, 0.494, 0.4166], ["Ga", 0.2672, 0.7824, 0.4221], ["Ga", 0.5077, 0.9915, 0.4206], ["Ga", 0.7766, 0.2718, 0.413], ["Ga", 0.5385, 0.5386, 0.4198], ["Ga", 0.7766, 0.7777, 0.4225], ["As", 0.1283, 0.3716, 0.381], ["As", 0.383, 0.1283, 0.3812], ["As", 0.1345, 0.88, 0.3752], ["As", 0.3713, 0.6257, 0.3826], ["As", 0.6314, 0.3889, 0.3757], ["As", 0.8775, 0.1327, 0.3722], ["As", 0.6374, 0.8802, 0.3771], ["As", 0.8771, 0.6356, 0.3766], ["Ga", 0.0072, 0.257, 0.3339], ["Ga", 0.2586, 0.0055, 0.3347], ["Ga", 0.0051, 0.7528, 0.3347], ["Ga", 0.2509, 0.5002, 0.3373], ["Ga", 0.5043, 0.2575, 0.336], ["Ga", 0.7507, 0.0038, 0.3333], ["Ga", 0.5016, 0.7506, 0.3373], ["Ga", 0.7554, 0.5085, 0.3337], ["As", 0.125, 0.125, 0.2929], ["As", 0.375, 0.375, 0.2929], ["As", 0.125, 0.625, 0.2929], ["As", 0.375, 0.875, 0.2929], ["As", 0.625, 0.125, 0.2929], ["As", 0.875, 0.375, 0.2929], ["As", 0.625, 0.625, 0.2929], ["As", 0.875, 0.875, 0.2929], ["Ga", 0.0, 0.0, 0.2511], ["Ga", 0.25, 0.25, 0.2511], ["Ga", 0.0, 0.5, 0.2511], ["Ga", 0.25, 0.75, 0.2511], ["Ga", 0.5, 0.0, 0.2511], ["Ga", 0.75, 0.25, 0.2511], ["Ga", 0.5, 0.5, 0.2511], ["Ga", 0.75, 0.75, 0.2511], ["As", 0.125, 0.375, 0.2092], ["As", 0.375, 0.125, 0.2092], ["As", 0.125, 0.875, 0.2092], ["As", 0.375, 0.625, 0.2092], ["As", 0.625, 0.375, 0.2092], ["As", 0.875, 0.125, 0.2092], ["As", 0.625, 0.875, 0.2092], ["As", 0.875, 0.625, 0.2092], ["Ga", 0.0, 0.25, 0.1674], ["Ga", 0.25, 0.0, 0.1674], ["Ga", 0.0, 0.75, 0.1674], ["Ga", 0.25, 0.5, 0.1674], ["Ga", 0.5, 0.25, 0.1674], ["Ga", 0.75, 0.0, 0.1674], ["Ga", 0.5, 0.75, 0.1674], ["Ga", 0.75, 0.5, 0.1674], ["As", 0.125, 0.125, 0.1255], ["As", 0.375, 0.375, 0.1255], ["As", 0.125, 0.625, 0.1255], ["As", 0.375, 0.875, 0.1255], ["As", 0.625, 0.125, 0.1255], ["As", 0.875, 0.375, 0.1255], ["As", 0.625, 0.625, 0.1255], ["As", 0.875, 0.875, 0.1255], ["Ga", 0.9959, 0.0016, 0.085], ["Ga", 0.2554, 0.248, 0.0817], ["Ga", 0.9994, 0.498, 0.0825], ["Ga", 0.2509, 0.7515, 0.0864], ["Ga", 0.5025, 0.9982, 0.0828], ["Ga", 0.7513, 0.2502, 0.083], ["Ga", 0.4982, 0.5001, 0.0846], ["Ga", 0.7533, 0.7519, 0.0814], ["As", 0.1301, 0.3761, 0.039], ["As", 0.3794, 0.1159, 0.0381], ["As", 0.116, 0.8658, 0.0466], ["As", 0.3793, 0.6368, 0.0444], ["As", 0.6218, 0.3768, 0.0424], ["As", 0.8798, 0.1245, 0.0402], ["As", 0.6348, 0.8878, 0.0377], ["As", 0.875, 0.6206, 0.0394], ["Ga", 0.0244, 0.228, 0.9986], ["Ga", 0.222, 0.9925, 0.0043], ["Ga", 0.0152, 0.7347, 1.0], ["Ga", 0.2343, 0.5374, 0.0048], ["Ga", 0.5333, 0.2295, 0.9993], ["Ga", 0.7464, 0.0264, 0.9916], ["Ga", 0.5208, 0.7418, 0.0018], ["Ga", 0.7282, 0.5146, 0.9991], ["O", 0.2569, 0.3152, 0.9], ["O", 0.951, 0.5647, 0.8989], ["Nd", 0.8789, 0.0852, 0.7582], ["Nd", 0.9526, 0.0224, 0.5756], ["O", 0.332, 0.1669, 0.7975], ["Mg", 0.4659, 0.3536, 0.6012], ["O", 0.054, 0.8932, 0.6206], ["Mg", 0.9468, 0.496, 0.5006], ["O", 0.9914, 0.9303, 0.7216], ["O", 0.3649, 0.9604, 0.5505], ["Mg", 0.3492, 0.4189, 0.7701], ["O", 0.0455, 0.6171, 0.5377], ["Mg", 0.4608, 0.6101, 0.5518], ["Nd", 0.9749, 0.8024, 0.4921], ["O", 0.6718, 0.5184, 0.8203], ["O", 0.6075, 0.6798, 0.4359], ["O", 0.3924, 0.877, 0.4412], ["Mg", 0.2015, 0.1619, 0.7582], ["O", 0.46, 0.256, 0.9521], ["O", 0.4415, 0.0841, 0.8846], ["O", 0.2275, 0.0242, 0.7229], ["O", 0.2106, 0.59, 0.8844], ["O", 0.9739, 0.8193, 0.9566], ["O", 0.5592, 0.5638, 0.8971], ["Nd", 0.302, 0.1241, 0.9298], ["Nd", 0.4872, 0.6412, 0.8369], ["Mg", 0.3975, 0.9912, 0.7149], ["Mg", 0.4732, 0.1685, 0.762], ["Mg", 0.6286, 0.9165, 0.7753], ["Mg", 0.8399, 0.8534, 0.7058], ["O", 0.7585, 0.7217, 0.8957], ["Nd", 0.6534, 0.0305, 0.6606], ["Nd", 0.2753, 0.9858, 0.4959], ["Nd", 0.6703, 0.8189, 0.5646], ["Nd", 0.6533, 0.6701, 0.6511], ["Nd", 0.3831, 0.971, 0.8292], ["O", 0.632, 0.6348, 0.983], ["Mg", 0.8784, 0.2257, 0.8508], ["Mg", 0.4605, 0.0905, 0.5775], ["Nd", 0.8986, 0.2934, 0.6438], ["O", 0.699, 0.2294, 0.4584], ["O", 0.182, 0.7266, 0.7395], ["O", 0.0085, 0.8381, 0.8719], ["O", 0.7659, 0.6455, 0.5918], ["O", 0.3196, 0.0772, 0.623], ["Nd", 0.9986, 0.0053, 0.9262], ["Nd", 0.6371, 0.095, 0.8953], ["O", 0.2506, 0.9302, 0.9547], ["O", 0.0148, 0.4813, 0.7091], ["O", 0.5769, 0.9812, 0.4708], ["Mg", 0.6839, 0.37, 0.7884], ["Nd", 0.37, 0.864, 0.6152], ["O", 0.7491, 0.2676, 0.8895], ["Mg", 0.0291, 0.6475, 0.733], ["Nd", 0.087, 0.0446, 0.6731], ["Mg", 0.0931, 0.1962, 0.493], ["O", 0.588, 0.6142, 0.7132], ["O", 0.1922, 0.3396, 0.7596], ["O", 0.9071, 0.0564, 0.8605], ["O", 0.0456, 0.5714, 0.4601], ["Mg", 0.8486, 0.5136, 0.6998], ["O", 0.5006, 0.7086, 0.5999], ["Mg", 0.6192, 0.696, 0.9291], ["Mg", 0.1414, 0.8923, 0.7506], ["O", 0.3683, 0.5012, 0.7196], ["Mg", 0.1816, 0.6201, 0.4948], ["O", 0.1653, 0.073, 0.8784], ["O", 0.9062, 0.9003, 0.4367], ["O", 0.1004, 0.1115, 0.44], ["O", 0.475, 0.9916, 0.767], ["Nd", 0.4266, 0.4223, 0.918], ["Mg", 0.9317, 0.7269, 0.9108], ["Nd", 0.1544, 0.4471, 0.5666], ["O", 0.7925, 0.7386, 0.4761], ["O", 0.9396, 0.1757, 0.7009], ["O", 0.361, 0.7853, 0.8631], ["O", 0.2674, 0.2269, 0.4768], ["O", 0.0655, 0.12, 0.7931], ["O", 0.7954, 0.8423, 0.7849], ["Nd", 0.7666, 0.4967, 0.8835], ["O", 0.4044, 0.3701, 0.6539], ["Mg", 0.7183, 0.3881, 0.4759], ["Mg", 0.7181, 0.4872, 0.569], ["O", 0.5574, 0.9544, 0.602], ["Nd", 0.2034, 0.4288, 0.6829], ["Nd", 0.8037, 0.875, 0.8496], ["O", 0.8115, 0.254, 0.7978], ["Mg", 0.6644, 0.1129, 0.4974], ["O", 0.4781, 0.1431, 0.7029], ["O", 0.799, 0.1286, 0.5378], ["O", 0.1973, 0.7811, 0.4735], ["Nd", 0.2901, 0.7423, 0.9272], ["Nd", 0.7331, 0.6479, 0.7681], ["Mg", 0.7933, 0.2773, 0.9469], ["O", 0.6279, 0.9788, 0.8375], ["O", 0.4262, 0.8511, 0.6822], ["O", 0.8868, 0.8385, 0.5539], ["O", 0.0881, 0.0357, 0.5205], ["O", 0.7893, 0.9998, 0.9393], ["O", 0.7785, 0.4486, 0.7471], ["O", 0.6694, 0.1669, 0.9747], ["O", 0.1085, 0.5424, 0.6222], ["O", 0.5464, 0.1868, 0.535], ["O", 0.8043, 0.123, 0.6244], ["Mg", 0.5332, 0.8072, 0.4695], ["Nd", 0.979, 0.3954, 0.7757], ["O", 0.7581, 0.4419, 0.9525], ["O", 0.337, 0.5693, 0.8001], ["Nd", 0.1853, 0.2478, 0.84], ["O", 0.5214, 0.3366, 0.7667], ["O", 0.8635, 0.3973, 0.4395], ["O", 0.1607, 0.2466, 0.6584], ["O", 0.7554, 0.8448, 0.6519], ["Mg", 0.6719, 0.6174, 0.4879], ["O", 0.5408, 0.4578, 0.5632], ["Nd", 0.9724, 0.7038, 0.6014], ["Nd", 0.0976, 0.456, 0.9192], ["O", 0.1238, 0.6306, 0.9775], ["O", 0.023, 0.3439, 0.5157], ["O", 0.3145, 0.3031, 0.5716], ["O", 0.0087, 0.3454, 0.8488], ["O", 0.7777, 0.4989, 0.5139], ["O", 0.7225, 0.9803, 0.7251], ["O", 0.3067, 0.5441, 0.5277], ["O", 0.1268, 0.1102, 0.9805], ["Mg", 0.4065, 0.1948, 0.6551], ["O", 0.9645, 0.2603, 0.9494], ["O", 0.5609, 0.4673, 0.4698], ["O", 0.7953, 0.342, 0.5844], ["O", 0.1823, 0.888, 0.8069], ["O", 0.9976, 0.5939, 0.7883], ["O", 0.4791, 0.7785, 0.9504], ["Mg", 0.9037, 0.2705, 0.548], ["Mg", 0.6889, 0.1999, 0.5802], ["Nd", 0.3952, 0.6966, 0.7345], ["Nd", 0.156, 0.6842, 0.8252], ["Nd", 0.43, 0.3411, 0.5103], ["O", 0.0329, 0.221, 0.5894], ["O", 0.547, 0.2023, 0.6167], ["O", 0.309, 0.5139, 0.9574], ["O", 0.5589, 0.7167, 0.5182], ["Mg", 0.0705, 0.9876, 0.8375], ["O", 0.7386, 0.4618, 0.6605], ["Mg", 0.2071, 0.1989, 0.6039], ["O", 0.8637, 0.6824, 0.7104], ["O", 0.5505, 0.7527, 0.7838], ["Nd", 0.5552, 0.4109, 0.7008]]}, "structure_after_r2scan": {"lattice_angstrom": [[11.336, 0.0, 0.0], [0.0, 11.336, 0.0], [0.0, 0.0, 33.867]], "sites_fractional": [["Ga", 0.9976, 0.0047, 0.4101], ["Ga", 0.2193, 0.2056, 0.4237], ["Ga", 0.9937, 0.497, 0.4157], ["Ga", 0.261, 0.7809, 0.4224], ["Ga", 0.5045, 0.9834, 0.4219], ["Ga", 0.7815, 0.2761, 0.4163], ["Ga", 0.5226, 0.5271, 0.4218], ["Ga", 0.7906, 0.7812, 0.4223], ["As", 0.1318, 0.3673, 0.3809], ["As", 0.3819, 0.1246, 0.3825], ["As", 0.1329, 0.879, 0.3744], ["As", 0.3656, 0.6243, 0.3827], ["As", 0.6307, 0.3866, 0.3779], ["As", 0.8723, 0.1325, 0.373], ["As", 0.6367, 0.8732, 0.3786], ["As", 0.8803, 0.6345, 0.3763], ["Ga", 0.0046, 0.2545, 0.3345], ["Ga", 0.2585, 0.0051, 0.3349], ["Ga", 0.0048, 0.752, 0.334], ["Ga", 0.2499, 0.4988, 0.3369], ["Ga", 0.5044, 0.2564, 0.3372], ["Ga", 0.7473, 0.0008, 0.3342], ["Ga", 0.5003, 0.7477, 0.3379], ["Ga", 0.7538, 0.5061, 0.3349], ["As", 0.125, 0.125, 0.2929], ["As", 0.375, 0.375, 0.2929], ["As", 0.125, 0.625, 0.2929], ["As", 0.375, 0.875, 0.2929], ["As", 0.625, 0.125, 0.2929], ["As", 0.875, 0.375, 0.2929], ["As", 0.625, 0.625, 0.2929], ["As", 0.875, 0.875, 0.2929], ["Ga", 0.0, 0.0, 0.2511], ["Ga", 0.25, 0.25, 0.2511], ["Ga", 0.0, 0.5, 0.2511], ["Ga", 0.25, 0.75, 0.2511], ["Ga", 0.5, 0.0, 0.2511], ["Ga", 0.75, 0.25, 0.2511], ["Ga", 0.5, 0.5, 0.2511], ["Ga", 0.75, 0.75, 0.2511], ["As", 0.125, 0.375, 0.2092], ["As", 0.375, 0.125, 0.2092], ["As", 0.125, 0.875, 0.2092], ["As", 0.375, 0.625, 0.2092], ["As", 0.625, 0.375, 0.2092], ["As", 0.875, 0.125, 0.2092], ["As", 0.625, 0.875, 0.2092], ["As", 0.875, 0.625, 0.2092], ["Ga", 0.0, 0.25, 0.1674], ["Ga", 0.25, 0.0, 0.1674], ["Ga", 0.0, 0.75, 0.1674], ["Ga", 0.25, 0.5, 0.1674], ["Ga", 0.5, 0.25, 0.1674], ["Ga", 0.75, 0.0, 0.1674], ["Ga", 0.5, 0.75, 0.1674], ["Ga", 0.75, 0.5, 0.1674], ["As", 0.125, 0.125, 0.1255], ["As", 0.375, 0.375, 0.1255], ["As", 0.125, 0.625, 0.1255], ["As", 0.375, 0.875, 0.1255], ["As", 0.625, 0.125, 0.1255], ["As", 0.875, 0.375, 0.1255], ["As", 0.625, 0.625, 0.1255], ["As", 0.875, 0.875, 0.1255], ["Ga", 0.9938, 0.0042, 0.0845], ["Ga", 0.2539, 0.2474, 0.0809], ["Ga", 0.9981, 0.4975, 0.0816], ["Ga", 0.2505, 0.7512, 0.0849], ["Ga", 0.5001, 0.9976, 0.0821], ["Ga", 0.7495, 0.251, 0.0823], ["Ga", 0.4978, 0.4992, 0.0844], ["Ga", 0.7518, 0.7506, 0.0804], ["As", 0.1251, 0.3723, 0.0379], ["As", 0.3692, 0.1087, 0.0376], ["As", 0.1092, 0.8656, 0.0463], ["As", 0.3757, 0.6291, 0.0433], ["As", 0.6144, 0.3716, 0.0417], ["As", 0.8755, 0.1249, 0.0388], ["As", 0.6293, 0.8838, 0.0368], ["As", 0.8689, 0.6148, 0.0379], ["Ga", 0.0184, 0.2271, 0.9952], ["Ga", 0.2076, 0.988, 0.0006], ["Ga", 0.007, 0.7353, 0.9995], ["Ga", 0.2261, 0.5334, 0.0029], ["Ga", 0.5209, 0.2204, 0.9994], ["Ga", 0.7393, 0.0236, 0.9911], ["Ga", 0.513, 0.7368, 0.0006], ["Ga", 0.7156, 0.5095, 0.9971], ["O", 0.254, 0.3004, 0.8942], ["O", 0.9183, 0.5413, 0.9023], ["Nd", 0.8658, 0.0802, 0.7591], ["Nd", 0.942, 0.0144, 0.5753], ["O", 0.319, 0.1514, 0.7949], ["Mg", 0.4555, 0.3435, 0.6017], ["O", 0.0307, 0.8879, 0.6223], ["Mg", 0.9215, 0.4613, 0.4901], ["O", 0.9725, 0.9187, 0.7259], ["O", 0.3649, 0.9458, 0.5487], ["Mg", 0.33, 0.4033, 0.7685], ["O", 0.0564, 0.6387, 0.5436], ["Mg", 0.4556, 0.5996, 0.5523], ["Nd", 0.9741, 0.7984, 0.4952], ["O", 0.6537, 0.5017, 0.8197], ["O", 0.5914, 0.6633, 0.4395], ["O", 0.3853, 0.8745, 0.4428], ["Mg", 0.1861, 0.1435, 0.7563], ["O", 0.4364, 0.2442, 0.9542], ["O", 0.4393, 0.0605, 0.8846], ["O", 0.2112, 0.0074, 0.7202], ["O", 0.1724, 0.5921, 0.8832], ["O", 0.9604, 0.8072, 0.9541], ["O", 0.5387, 0.5491, 0.8966], ["Nd", 0.2947, 0.1114, 0.9257], ["Nd", 0.4703, 0.624, 0.8363], ["Mg", 0.3829, 0.9701, 0.7143], ["Mg", 0.4623, 0.1486, 0.7602], ["Mg", 0.613, 0.9026, 0.7762], ["Mg", 0.8186, 0.837, 0.7164], ["O", 0.7396, 0.7117, 0.8911], ["Nd", 0.6582, 0.023, 0.6641], ["Nd", 0.2656, 0.9756, 0.4959], ["Nd", 0.6598, 0.8073, 0.5668], ["Nd", 0.6338, 0.667, 0.6535], ["Nd", 0.3705, 0.9524, 0.8297], ["O", 0.6336, 0.6403, 0.9816], ["Mg", 0.8703, 0.2139, 0.8504], ["Mg", 0.4617, 0.0819, 0.5745], ["Nd", 0.9282, 0.2861, 0.6435], ["O", 0.714, 0.2218, 0.4617], ["O", 0.1655, 0.7108, 0.7385], ["O", 0.9924, 0.825, 0.8701], ["O", 0.7575, 0.6428, 0.5943], ["O", 0.3216, 0.0705, 0.6193], ["Nd", 0.9896, 0.9845, 0.9227], ["Nd", 0.6388, 0.0782, 0.8924], ["O", 0.2323, 0.9221, 0.951], ["O", 0.995, 0.4584, 0.7057], ["O", 0.5793, 0.9694, 0.4709], ["Mg", 0.6704, 0.3536, 0.7871], ["Nd", 0.3754, 0.8652, 0.6157], ["O", 0.7372, 0.2575, 0.8877], ["Mg", 0.0126, 0.627, 0.7326], ["Nd", 0.0566, 0.0247, 0.6758], ["Mg", 0.0784, 0.1791, 0.4931], ["O", 0.5634, 0.6044, 0.7143], ["O", 0.1738, 0.3219, 0.7576], ["O", 0.8905, 0.04, 0.8595], ["O", 0.0416, 0.5636, 0.4639], ["Mg", 0.826, 0.4983, 0.6976], ["O", 0.4943, 0.7013, 0.6004], ["Mg", 0.6011, 0.6867, 0.9267], ["Mg", 0.1284, 0.8767, 0.7502], ["O", 0.346, 0.4887, 0.7181], ["Mg", 0.176, 0.6205, 0.4977], ["O", 0.1573, 0.0571, 0.8756], ["O", 0.9097, 0.8956, 0.4375], ["O", 0.0929, 0.1074, 0.4391], ["O", 0.4558, 0.9705, 0.7676], ["Nd", 0.4104, 0.4066, 0.9197], ["Mg", 0.9169, 0.7079, 0.9091], ["Nd", 0.1361, 0.4358, 0.5629], ["O", 0.7991, 0.7263, 0.4739], ["O", 0.9284, 0.1741, 0.7051], ["O", 0.3503, 0.7682, 0.8621], ["O", 0.2552, 0.2104, 0.4788], ["O", 0.0526, 0.1023, 0.7927], ["O", 0.7769, 0.8146, 0.7805], ["Nd", 0.7379, 0.4815, 0.8843], ["O", 0.3879, 0.3466, 0.6549], ["Mg", 0.6704, 0.367, 0.4847], ["Mg", 0.711, 0.479, 0.5736], ["O", 0.5583, 0.9491, 0.6038], ["Nd", 0.188, 0.4062, 0.6822], ["Nd", 0.7958, 0.8533, 0.8453], ["O", 0.8054, 0.2455, 0.7973], ["Mg", 0.6561, 0.1054, 0.499], ["O", 0.4773, 0.1131, 0.7011], ["O", 0.7857, 0.1222, 0.5422], ["O", 0.1889, 0.7798, 0.4736], ["Nd", 0.2699, 0.728, 0.9266], ["Nd", 0.7044, 0.6253, 0.7663], ["Mg", 0.7792, 0.2684, 0.9463], ["O", 0.6291, 0.9658, 0.8355], ["O", 0.4075, 0.827, 0.6829], ["O", 0.871, 0.8338, 0.5542], ["O", 0.0713, 0.0113, 0.5181], ["O", 0.7856, 0.0006, 0.939], ["O", 0.7596, 0.4329, 0.7452], ["O", 0.6547, 0.1579, 0.974], ["O", 0.0786, 0.48, 0.6237], ["O", 0.5241, 0.1856, 0.5291], ["O", 0.8165, 0.1111, 0.6285], ["Mg", 0.5261, 0.7972, 0.471], ["Nd", 0.9666, 0.3766, 0.7719], ["O", 0.7199, 0.4266, 0.9513], ["O", 0.3204, 0.5516, 0.8003], ["Nd", 0.1752, 0.2246, 0.8373], ["O", 0.5079, 0.319, 0.7636], ["O", 0.8745, 0.3982, 0.4376], ["O", 0.1322, 0.2229, 0.6588], ["O", 0.7348, 0.8371, 0.661], ["Mg", 0.677, 0.615, 0.4881], ["O", 0.5334, 0.4479, 0.5643], ["Nd", 0.9566, 0.7029, 0.5996], ["Nd", 0.0775, 0.4327, 0.9092], ["O", 0.1303, 0.6475, 0.9802], ["O", 0.0118, 0.3313, 0.5146], ["O", 0.2956, 0.3043, 0.5731], ["O", 0.006, 0.33, 0.8486], ["O", 0.7622, 0.481, 0.5139], ["O", 0.7077, 0.9831, 0.7299], ["O", 0.2976, 0.5314, 0.5277], ["O", 0.1133, 0.1048, 0.9751], ["Mg", 0.4117, 0.1747, 0.6539], ["O", 0.9536, 0.2749, 0.9484], ["O", 0.524, 0.4417, 0.4695], ["O", 0.8022, 0.3392, 0.5887], ["O", 0.1765, 0.8724, 0.8059], ["O", 0.9964, 0.5682, 0.7876], ["O", 0.4594, 0.7625, 0.9499], ["Mg", 0.8939, 0.2629, 0.5486], ["Mg", 0.701, 0.195, 0.589], ["Nd", 0.3772, 0.6819, 0.7352], ["Nd", 0.1494, 0.6692, 0.8217], ["Nd", 0.398, 0.3352, 0.512], ["O", 0.0303, 0.2065, 0.5855], ["O", 0.5469, 0.1942, 0.6155], ["O", 0.2826, 0.5038, 0.953], ["O", 0.5601, 0.7066, 0.5196], ["Mg", 0.0601, 0.9702, 0.8355], ["O", 0.6989, 0.4687, 0.6599], ["Mg", 0.2003, 0.189, 0.6054], ["O", 0.8462, 0.6637, 0.7128], ["O", 0.5293, 0.7361, 0.7846], ["Nd", 0.5353, 0.4056, 0.7005]]}, "definitions": "The barrier for holes is the channel's valence edge less the insulator's, and that for electrons is the insulator's conduction edge less the channel's. By our own rule, the glass's valence edge passes over one filled level for every 20 anions, which in oxides usually puts it 0.2 to 0.7 eV under the highest, and with nitrogen can put it further. Its conduction edge passes over up to as many empty levels that are spread over fewer than ten atoms.", "run_times": ["r²SCAN and HSE06 on the channel's crystal in our DFT code (8 atoms): 46 s on 16 vCPUs (Intel Xeon).", "melt, quench and vibrations of the glass with PET-MAD, 6 runs (108 atoms): 1,228 to 2,062 s each on 4 vCPUs (AMD EPYC, Intel Xeon).", "r²SCAN relaxation of the glass in our DFT code, 6 runs (108 atoms): 171 to 742 s each on 16 vCPUs (AMD EPYC, Intel Xeon).", "levels of the glass in our DFT code, once with HSE06 and twice with dielectric-dependent PBE0, 6 runs (108 atoms): 230 to 869 s each on 16 vCPUs (AMD EPYC, Intel Xeon).", "melt and quench of the insulator on the channel with PET-MAD, 10 runs (235 atoms): 1,196 to 2,361 s each on 16 vCPUs (AMD EPYC).", "r²SCAN relaxation of the stack in our DFT code, 10 runs (235 atoms): 392 to 679 s each on 16 vCPUs (AMD EPYC, Intel Xeon)."]}